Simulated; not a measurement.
{"formula": "Na2ReN3", "space_group": "Cmc2_1", "property": "Bader charges", "method": {"name": "r²SCAN, with Bader's analysis of the density", "program": "our DFT code", "known_error": "In our tests on over 100 crystals, our DFT code's and VASP's mean charges of an element differed by 0.01 e in the median, and by about 0.3 e at most, in perchlorates, where our DFT code's match a calculation with all the electrons."}, "notes": ["Sites are numbered by element in the order of the structure's list, and are given only where an element's atoms differ by 0.05 e or more.", "A Bader charge is not an oxidation state: in a salt it's usually smaller, and in an alloy it also counts how the atoms share the space.", "Our own script averages the atoms' charges, and gives any maximum of the density on a bond between two like atoms of a non-metal or metalloid to those atoms.", "The values leave out spin–orbit coupling.", "The remaining notes are on the crystal's structure and ground state.", "The gap in r²SCAN is typically 20 to 30% too narrow, by our tests.", "With spin–orbit coupling a gap in r²SCAN is usually too narrow, so it needn't be nearer the real one than the gap without."], "structure": {"cell": {"a": 10.823, "b": 6.408, "c": 5.517}, "sites": [["Na", "8b", 0.1639, 0.1622, 0], ["Re", "4a", 0, 0.3481, 0.4812], ["N", "4a", 0, 0.3941, 0.1427], ["N", "8b", 0.1316, 0.2027, 0.5554]], "relaxed_in": "r²SCAN", "starting_structure": "a calculated one from the Alexandria database"}, "values": {"mean_charges_e": {"Na": 0.87, "Re": 2.29, "N": -1.34}, "charges_of_unlike_sites_e": {"N1": -1.43, "N2": -1.3}, "mean_basin_volumes_Å3": {"Na": 9.4, "Re": 13.7, "N": 21.1}}, "ground_state": {"method": "r²SCAN", "program": "our DFT code", "energy_above_hull_meV_per_atom": 26, "magnetic_order": "none"}, "run_times": {"this_property": ["Our DFT code, r²SCAN single point with Bader charges (12 atoms, 192 k-points): 11 s on 4 vCPUs (AMD EPYC)."]}}